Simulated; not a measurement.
{"fragment": "NH3", "formula": "H3N", "covered_by": "acac*, 4 in the cell, or 2.5 a nm²", "abbreviations": {"acac": "acetylacetonate, C5H7O2"}, "face": "Ru(0001)", "about": "Part of a network of reactions for the thermal atomic layer deposition of Ru on itself. The slab was cut from the crystal at rev-vdW-DF2's lattice (a = 2.711, c = 4.276 Å), and is 6.4 Å thick, with its lowest 50% of atoms held. In rev-vdW-DF2's tests of this slab with Cl, CO and an adatom, a finer k-mesh than the energies' moved an energy of adsorption by up to 0.01 eV (0.5%), a wider cell (where the site was the same) by 0.01 eV (0.6%), and more held layers by 0.07 eV (3.3%), where the percentages are of those energies' mean size.", "method": "Plane-wave PAW DFT in our DFT code. rev-vdW-DF2 made the structures and vibrations, from starts that learned potentials proposed, and r²SCAN+rVV10, optB88-vdW and RPBE are single points on those structures. optB88-vdW is close kin to rev-vdW-DF2, so their agreement shows little. RPBE has no dispersion, so it binds large fragments too weakly, to the slab and to each other. A star marks what is adsorbed. Energies are electronic, with no zero-point energy unless they say so. PET-MAD ran with D3 dispersion. The slab is Ru100, with its lowest 50 atoms held, in a cell of 1.59 nm² by 25 Å, with a dipole correction. Its k-mesh is 2×2 shifted for structures and 3×3 shifted for energies, which are extrapolated from a Gaussian smearing of 0.2 eV. Each energy had a search for lower electronic states. rev-vdW-DF2's also tested for a magnet, and the other methods have spin only where it found one. In a bond or a structure the slab's atoms are marked (s) and the layer's (l), and z is from the slab's highest atom under the layer alone. Atoms count as bonded within 1.22 times the sum of their covalent radii plus 0.1 Å, and hollows of different stacking aren't told apart. Wavenumbers are with the slab held still, so by the reduced mass the stretch of a bond to one of its atoms is too low, by up to about half where that atom is much the lighter. The layer is held still too, so the stretch of a heavy atom's bond to one of its light atoms can be several times too low. The layer's copies are spectators, and whatever the equation names is added to them. Every structure has that same count, which stay whole on the slab but are arranged anew, and its energy is taken against the layer alone, as its own search arranged it, which needn't be the lowest way. What is added can squeeze the spectators into the rest of a small cell, which can cost more than on a wide face at this coverage. Only a metal atom that is added, bare or in a complex, may bond to spectators, and not if one of its ligands is their like. Any other bond to one counts as another species, and so as another step. Whether such a layer would form, or last at a process's temperature, isn't tested here.", "the_layer_alone_in_rev-vdW-DF2": {"copies_by_their_bonds": {"C to 1 Ru (×2); O to 1 Ru (×2)": 2, "C to 1 Ru (×3); O to 1 Ru; O to 2 Ru": 1, "C to 1 Ru; H to 1 Ru (×2); O to 1 Ru (×2)": 1}}, "known_errors": ["Against 9 binding energies of H, O and small molecules on Ru, Rh and Ir, derived from measurements, the mean absolute error was 0.33 eV (29% of the mean size) in rev-vdW-DF2, 0.49 (43%) in r²SCAN+rVV10, 0.33 (29%) in optB88-vdW and 0.29 (25%) in RPBE. In rev-vdW-DF2, all of them were too strong. RPBE's error is mostly that of NH₃ and two alkanes, which it binds too weakly or not at all. In rev-vdW-DF2, 7 differences between them of over 0.2 eV (0.61 on average) were 25% off, and 100% had the right sign. So rev-vdW-DF2 missed our pass mark (0.2 eV and 25%, with differences under 50% off and 85% right in sign). Trends between faces are barely tested. No measured case had a halogen, a precursor or a large ligand, or was on Mo or a compound.", "That check is of clean faces. Among spectators only two values were checked, water's binding among O on Ru and CO's barrier to burning among O on Rh (with 0.44 of a layer, against the measured 0.5), and the mean absolute error was 0.18 eV (20% of the mean size) in rev-vdW-DF2, 0.33 (37%) in r²SCAN+rVV10, 0.18 (21%) in optB88-vdW and 0.27 (30%) in RPBE. These are too few for a pass.", "A lower arrangement may exist. A fragment that is no step's reactant has seldom had such a start.", "Of 161 random states and tops on covered faces, a search twice as long from another seed found one lower by over 0.1 eV for 29 (18%), by 1.12 eV at most, and only a higher one for 25. It found one for 1 of the 2 that had none.", "In 14 random cases with no spin in the narrower cells, VASP's r²SCAN+rVV10 gave the saddles' heights over their two ends within 0.008 eV of this program's on average (1.0% of their mean size), and 0.04 eV at worst."], "search": "The learned potential PET-MAD relaxed 56 starts, and then 32 changes to the lowest. Another learned potential relaxed the lowest again. DFT relaxed 4 of the proposed structures.", "reaction": "NH3(g) → NH3*", "its_energy_eV": {"covered": {"rev-vdW-DF2": -1.56, "r²SCAN+rVV10": -1.48, "optB88-vdW": -1.51, "RPBE": -0.82, "range": "0.74 eV, 55% of their mean size (0.08 eV without RPBE)", "signs": "agree"}, "clean": {"rev-vdW-DF2": -1.19, "r²SCAN+rVV10": -1.3, "optB88-vdW": -1.17, "RPBE": -0.64}}, "rise_from_the_clean_face_eV": {"rev-vdW-DF2": -0.37, "r²SCAN+rVV10": -0.18, "optB88-vdW": -0.35, "RPBE": -0.17, "range": "0.20 eV, 75% of their mean size (0.19 eV without RPBE)", "signs": "agree"}, "in_rev-vdW-DF2": {"bonded": "N to 1 Ru", "bonded_on_the_clean_face": "N to 1 Ru", "bonds_to_the_slab_Å": {"N1–Ru(s)": [2.13]}, "own_bonds_Å": {"N1–H2": 1.03, "N1–H3": 1.03, "N1–H4": 1.03}, "bader_charge_e": 0.18, "bader_charges_e": {"N1": -1.11, "H2": 0.44, "H3": 0.43, "H4": 0.43}, "work_function_eV": {"the_layer_alone": 3.63, "with_it": 3.58}, "wavenumbers_cm-1": "252 311 423 556 813 829 1151 1600 1620 3113 3208 3221", "to_the_nearest_spectators_Å": ["H2–O(l) 1.78", "H3–O(l) 1.84", "H4–O(l) 1.87"], "structure_Å": "N1 0.00 0.00 1.99; H2 0.41 0.90 2.28; H3 0.60 -0.80 2.26; H4 -0.96 -0.13 2.34; Ru(s) -0.14 -0.04 -0.13; O(l) 0.98 2.56 1.92; O(l) 1.54 -2.34 1.93; O(l) -2.65 -0.84 1.96"}, "notes": ["Some of the clean face's values are from a cell of another width."], "run_times": ["a search for a fragment's layers with the learned potential PET-MAD (226 atoms): 8,138 s on 16 vCPUs (AMD EPYC).", "anneals by molecular dynamics, and relaxations with a learned potential, and not DFT (156 atoms): 108 s on one shared H100.", "relaxations with a learned potential, and not DFT, 2 runs (156 to 160 atoms): 3 s each on one shared H100.", "rev-vdW-DF2 relaxation of a slab in our DFT code, 8 runs (156 to 160 atoms): 301 to 1,219 s each on 16 vCPUs (AMD EPYC, Intel Xeon).", "a run of our DFT code that needed more memory (156 atoms): 382 s on 16 vCPUs (AMD EPYC).", "rev-vdW-DF2 single point on a slab in our DFT code, with a search for lower electronic states (156 atoms): 546 s on 32 vCPUs (AMD EPYC).", "a search for a fragment's poses with the learned potential PET-MAD (104 atoms): 155 s on 16 vCPUs (Intel Xeon).", "a search for a fragment's poses among spectators with the learned potential PET-MAD (160 atoms): 863 s on 16 vCPUs (AMD EPYC).", "rev-vdW-DF2 single point on a slab in our DFT code, with a search for lower electronic states, 3 runs (156 to 160 atoms): 96 to 3,539 s each on 16 vCPUs (AMD EPYC, Intel Xeon).", "r²SCAN+rVV10 single point on a slab in our DFT code, with a search for lower electronic states, 2 runs (156 to 160 atoms): 389 to 575 s each on 16 vCPUs (AMD EPYC).", "optB88-vdW single point on a slab in our DFT code, with a search for lower electronic states, 2 runs (156 to 160 atoms): 142 to 174 s each on 16 vCPUs (AMD EPYC).", "RPBE single point on a slab in our DFT code, with a search for lower electronic states, 2 runs (156 to 160 atoms): 124 to 143 s each on 16 vCPUs (AMD EPYC).", "rev-vdW-DF2 force constants of an adsorbate by finite differences in our DFT code (160 atoms): 922 s on 16 vCPUs (AMD EPYC)."]}